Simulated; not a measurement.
{"formula": "K3Ce2PaSe6", "space_group": "C2/m", "property": "band gap", "method": {"name": "HSE06, without phonons or spin–orbit coupling", "program": "dft", "known_error": "In our tests HSE06 left no gap in two magnets that are measured to have one of about 1 eV or more."}, "notes": ["The calculation keeps the crystal's symmetry, so it could miss a gap that needs orbitals or charges to order, or atoms to pair.", "The remaining notes are on the crystal's structure and ground state.", "Few compounds of Pa have been made, so a missing competing phase is likelier than usual.", "r²SCAN leaves the 4f electron of trivalent Ce at the Fermi level, which can make an insulator a metal. A partly filled 4f shell has several states in r²SCAN, and a calculation can end in one that is up to 0.1 eV per atom above the lowest.", "A partly filled 5f shell has several states in r²SCAN, and a calculation can end in one that is up to 0.1 eV per atom above the lowest, with another gap and another ranking of the magnetic orders.", "r²SCAN puts the filled 5f levels of protactinium too high and the empty ones too low, which can close a gap, and then makes its magnetic order unreliable.", "r²SCAN+rVV10 can give a metal moments that are too large, or that the real one lacks, and can choose the wrong order."], "caution": "The crystal's structure or ground state is in some doubt; see the notes after the results.", "values": {"band_gap_eV": 0.0}, "structure": {"cell": {"a": 7.503, "b": 12.987, "c": 7.963, "beta": 108.32}, "sites": [["K", "2a", 0, 0, 0], ["K", "4g", 0, 0.3315, 0], ["Ce", "4h", 0, 0.1672, 0.5], ["Pa", "2d", 0, 0.5, 0.5], ["Se", "4i", 0.2461, 0, 0.7143], ["Se", "8j", 0.2344, 0.3378, 0.7152]], "relaxed_in": "r²SCAN+rVV10", "starting_structure": "a calculated one from the Alexandria database"}, "ground_state": {"method": "r²SCAN+rVV10", "program": "dft", "energy_above_hull_meV_per_atom": 19, "band_gap_eV": 0.0, "band_gap_with_spin_orbit_eV": 0.0, "magnetic_order": "ferromagnetic", "kind_of_order_is_decided_in_this_method": false}, "notes_on_the_results": {"notes": ["It isn't counted as a half-metal in HSE06: the minority spin has a gap of 3.20 eV, but the Fermi level lies at or beyond its upper edge.", "The remaining notes are on the crystal's structure and ground state.", "The ground state's moments on protactinium are the spins alone, without the orbital moments that spin–orbit coupling brings. The real moments on protactinium, and their order, may be quite different, or they may vanish.", "The magnetic order is undecided, since an order that lay near or below parallel spins in rougher runs has no final run on this structure.", "A distortion to a lower symmetry shifts atoms by up to 0.02 Å, which is averaged out in the structure that is given.", "Spin–orbit coupling takes the ground state's density of states at the Fermi level from 0.52 to 0.63 per eV per atom."]}, "run_times": {"this_property": ["HSE06 single point with band energies, 2 runs (12 atoms, 48 k-points, bands at 10 k-points, spin-polarised): 18 min to 1.9 h each on 32 vCPUs (Intel Xeon).", "PBEsol+U single point, 3 runs (12 atoms, 8 k-points, spin-polarised): 34 s to 12 min each on 4 vCPUs (Intel Xeon), summing to 15 min.", "PBEsol+U search for the lowest filling of the orbitals (12 atoms, 8 k-points, spin-polarised, light settings): 2.3 min on 4 vCPUs (Intel Xeon).", "Together these used 72 vCPU-hours."]}}